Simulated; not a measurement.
{"formula": "TlPb2PuBr8", "space_group": "P2/m", "property": "band gap", "method": {"name": "HSE06, without phonons or spin–orbit coupling", "program": "dft", "known_error": "We have no test on such magnets, and in our tests on four magnetic dioxides of actinides HSE06 missed the measured gap by 0.3 eV on average."}, "notes": ["The least direct gap is taken within one spin.", "Spin–orbit coupling, which is left out, splits a partly filled f shell, and may change this gap markedly.", "Coordinates of k are in the reciprocal axes of the conventional cell.", "The remaining notes are on the crystal's structure and ground state.", "A partly filled 5f shell has several states in r²SCAN, and a calculation can end in one that is up to 0.1 eV per atom above the lowest, with another gap and another ranking of the magnetic orders.", "r²SCAN puts the filled 5f levels of plutonium too high and the empty ones too low, so the real gap may be much wider than r²SCAN's, as it was by 1.5 to 2 eV in our tests of three dioxides.", "r²SCAN+rVV10 can choose the wrong magnetic order, or give one to a crystal that really has none."], "caution": "Some of these results are doubtful; see the notes after them.", "values": {"band_gap_eV": 2.8, "gap_type": "indirect", "valence_top_at": "zone-boundary point k = (0, 0.5, 0)", "conduction_bottom_at": "zone-boundary point k = (0.5, 0.5, −0.5)", "least_direct_gap_eV": 2.84, "least_direct_gap_at": "zone-boundary point k = (0, 0.5, 0)", "band_gap_with_spin_orbit_eV": null}, "structure": {"cell": {"a": 6.877, "b": 9.08, "c": 7.057, "beta": 90.84}, "sites": [["Tl", "1a", 0, 0, 0], ["Pb", "2l", 0.5, 0.2476, 0.5], ["Pu", "1b", 0, 0.5, 0], ["Br", "2m", 0.2557, 0, 0.6224], ["Br", "2n", 0.2331, 0.5, 0.6584], ["Br", "4o", 0.2585, 0.2774, 0.1405]], "relaxed_in": "r²SCAN+rVV10", "starting_structure": "a calculated one from the Alexandria database"}, "ground_state": {"method": "r²SCAN+rVV10", "program": "dft", "energy_above_hull_meV_per_atom": 72, "band_gap_eV": 0.97, "band_gap_with_spin_orbit_eV": 0.81, "magnetic_order": "ferromagnetic", "kind_of_order_is_decided_in_this_method": false}, "notes_on_the_results": {"notes": ["Both edges belong to the majority spin.", "HSE06's state is the lower of two that were found with the d or f orbitals filled differently, by 1 meV per atom.", "HSE06 with spin–orbit coupling isn't set up here for magnets. The change that the coupling makes in r²SCAN+rVV10 would leave a gap of 2.63 eV, but what it does to this partly filled shell there needn't hold in HSE06.", "The remaining notes are on the crystal's structure and ground state.", "The ground state's moments on plutonium are the spins alone, without the orbital moments that spin–orbit coupling brings. The real moments on plutonium, and their order, may be quite different, or they may vanish.", "The magnetic order is undecided, since the lowest states are too close to rank with confidence."]}, "run_times": {"this_property": ["HSE06 single point with band energies (12 atoms, 3×3×3 k-mesh, bands at 8 k-points, spin-polarised): 8.8 min on 16 vCPUs (Intel Xeon).", "HSE06 single point with band energies (12 atoms, 3×3×3 k-mesh, bands at 8 k-points, spin-polarised): 21 min on 32 vCPUs (AMD EPYC).", "PBEsol+U single point, 2 runs (12 atoms, 8 k-points, spin-polarised): 11 to 31 s each on 4 vCPUs.", "PBEsol+U search for the lowest filling of the orbitals (12 atoms, 8 k-points, spin-polarised, light settings): 3.1 min on 4 vCPUs (Intel Xeon).", "Together these used 14 vCPU-hours."]}}